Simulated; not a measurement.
{"what": "The least recoil energy that knocks SiF₃ off a surface, as in sputtering and in the ion step of plasma atomic layer etching", "surface": "Si(110), with one H on each top Si atom, then modified (added HF: 6 in the cell, or 4.8 per nm²)", "kick": "It's given to the group SiF₃, led by its Si, along the outward normal. All its atoms get the same velocity, whereas a real collision usually hits one. Of a recoil of the Si alone, only 33% would be the motion of the group as a whole, so its threshold could be quite different.", "series": "Other records change the material, its ending, the modifier, its coverage, the kicked atoms or the angle.", "method": "Born–Oppenheimer molecular dynamics in plane-wave PAW DFT, with r²SCAN in VASP, a cutoff of 400 eV and no dipole correction. It has a shifted 2×2 mesh, Gaussian smearing of 0.08 eV, whose free energy it follows, and the PAW files F, H and Si.", "search": "The kicked atoms are given one common velocity, and the rest start still, at 0 K. Velocity Verlet moves them on VASP's forces, with no thermostat and a time step that keeps each move under about 0.1 Å. As bonds stretch, the electrons are solved again from spin-polarised starts, and a lower state is taken. A trial near the threshold then goes back to about where that state became the lower. The energy that it still gains is added to the outward motion of the kicked atoms and their ligands. A trial ends once the leading atom has turned back, or has come clear, with whatever it carries, by 2.5 Å more than the covalent radii's sum and at least 4 Å, or by 0.8 Å less once it's over the whole slab and pulled by under 0.2 eV/Å. One that does neither in 1.6 ps or 700 steps, or that nears the slab's next image, counts as not leaving. One that is clear counts as leaving if it has energy to spare. That is its kinetic energy along the normal, less the binding that remains and the numerical drift of the total energy, of which a hot molecule, or one with atoms that weren't kicked, is charged only its rise's share. The binding comes from the slab and the fragment calculated apart, each neutral and as it stands. Kicks are tried until one that takes it off and one that doesn't lie within 6%. That assumes that a stronger kick never does less, which can fail where the atom runs into others or can take them with it. Where that seemed likely, a weaker kick was tried too.", "limits": "This is one site and one direction, and counts only the first flight. What leaves is taken to be neutral, and the electrons stay in their lowest state that was found. Their total spin is free to change, which a real flight may be too quick for, and would then cost more. There are no vibrations, which would spread the threshold, and no spin–orbit coupling, which would lower it for a heavy open-shell atom. It isn't the ion energy at which sputtering begins, since an ion passes on only part of its energy, and that has to be turned outwards.", "check_against_measurements": "Three thresholds in r²SCAN were checked against electron-beam damage. A threshold's largest part is the energy to free an atom, which was checked by 24 elements' cohesive energies, without zero-point or spin–orbit terms. In r²SCAN those are a mean of 0.36 eV (6%) off, and the differences between elements 0.51 eV (25%), of which 94% have the right sign. The three thresholds meet the marks that were set beforehand, but those differences miss theirs, of 20%, so a comparison between elemental solids is rough. Si's own cohesive energy is 4.67 eV, 0.2% over its sublimation enthalpy at 298 K (CODATA, 1989). Its bonds to other elements weren't checked.", "slab": "F₆H₃₀Si₆₀, over 125 Å². The slab was cut from the bulk crystal, with 5 atomic layers and an H-capped back. The lowest layer and its H are held. The modified layer is the lowest, in r²SCAN+rVV10 in our DFT code, of those that learned potentials proposed after 13,684 trial structures. A plasma leaves a layer that is less ordered, and often thicker. Its lattice is r²SCAN+rVV10's, from our DFT code. Its free atoms were relaxed in r²SCAN in VASP, to a largest force of 0.04 eV/Å.", "threshold_in_r²SCAN": {"eV": 5.75, "between_eV": [5.597, 5.905], "found": "as the middle of those two kicks, to within 2.7%", "the_Si_leaves_just_above_it_as": "SiF₃", "ratio_to_the_frozen_removal_energy": 1.82, "note": "After a kick of 5.597 eV, SiF₃ turns back, with any bonds to the slab stretched far or broken. It then still has 0.6 eV of sideways motion, and wasn't followed further, so it might bounce off, and a kick under this threshold remove it in the end."}, "the_kicked_atoms": {"about": "In r²SCAN, before the kick. Bonds are judged by distance, up to 1.25 times the covalent radii's sum, but none is counted between a compound's cations, and only one for an H on a non-metal. Bader's charges scatter by about 0.1 e between like atoms, and divide a bond between the host's own atoms unreliably.", "kicked_mass_Da": 85.1, "depth_of_the_Si_under_the_highest_atom_Å": 1.43, "bonds_to_the_rest_Å": {"Si–Si": [2.33]}, "bonds_within_the_group_Å": {"Si–F": [1.59, 1.59, 1.59]}, "Bader_charges_e": {"the_kicked_Si": 2.15, "the_whole_group": -0.37, "mean_of_the_atoms_that_hold_it": {"Si": 0.75}}, "the_slab's_gap_on_these_k_points_eV": 2.22}, "frozen_removal_energy": {"about": "The energy to take the kicked atoms far away with every atom frozen, theirs and the slab's, as single points on the r²SCAN structure. The slab and the free atoms are each neutral, and each the lowest that a few starting spins led to. The other methods start from r²SCAN's electronic states, and only rVV10 has long-range dispersion. Nothing relaxes, so it's more than a desorption energy.", "eV": {"r²SCAN": 3.16, "r²SCAN+rVV10": 3.39, "PBEsol": 3.21, "RPBE": 2.7, "HSE06": 3.1}, "the_methods": "agree that it costs energy", "spread_eV": 0.69, "spread_%_of_r²SCAN's": 21.7, "moments_in_r²SCAN_μB": {"free SiF₃": 1, "the slab that is left": 1.0}}, "trials_in_r²SCAN": [{"kick_eV": 4.724, "outcome": "the Si turned back", "after_fs": 181, "steps_calculated": 121, "highest_rise_of_the_group's_centre_Å": 2.54, "drift_of_the_total_energy_%_of_the_kick": 2.6}, {"kick_eV": 5.597, "outcome": "the Si turned back, while still moving fast sideways", "after_fs": 343, "steps_calculated": 235, "highest_rise_of_the_group's_centre_Å": 3.13, "gained_by_changes_of_spin_state_eV": 0.03, "drift_of_the_total_energy_%_of_the_kick": 2.2}, {"kick_eV": 5.905, "outcome": "SiF₃ leaves", "after_fs": 171, "steps_calculated": 124, "highest_rise_of_the_group's_centre_Å": 3.38, "kinetic_energy_along_the_normal_eV": 0.22, "binding_that_remains_eV": 0.12, "spare_eV": 0.09, "gained_by_changes_of_spin_state_eV": 0.03, "drift_of_the_total_energy_%_of_the_kick": 1.2}], "the_slowest_flight_that_left": {"about": "In r²SCAN, after the kick of 5.905 eV. The rise, the kinetic energy and the pull are along the normal, for the centre of mass of the kicked atoms with any ligands that hung on them, less any that have broken away. Their moment is that within the PAW spheres, which hold only part of it.", "columns": ["fs", "rise_Å", "kinetic_energy_eV", "the_cell's_potential_energy_eV", "pull_back_eV_per_Å", "moment_μB"], "rows": [[14.8, 0.53, 5.32, 0.54, 1.77, 0.0], [29.8, 1.03, 4.34, 1.33, 2.06, 0.0], [46.3, 1.51, 3.32, 2.13, 2.13, 0.0], [65.8, 2.0, 2.32, 2.9, 1.97, 0.0], [91.3, 2.52, 1.34, 3.8, 1.69, 0.0], [125.8, 3.0, 0.52, 4.7, 1.62, 0.0]], "hardest_pull_eV_per_Å": 2.14, "at_a_rise_of_Å": 1.07, "as_SiF₃_comes_clear": {"angle_from_the_normal_deg": 51, "kinetic_energy_of_its_sideways_motion_eV": 0.34, "kinetic_energy_of_its_rotation_and_vibration_eV": 0.22, "kinetic_energy_of_the_slab_eV": 0.69, "largest_move_of_an_atom_of_the_slab_Å": 0.91}}, "tests_of_the_method": {"The frozen removal energy in r²SCAN on a Γ-centred 3×3 mesh": {"eV": 3.16, "difference_eV": 0.0, "difference_%": 0.0}}, "structure": {"about": "In Å, with atoms counted from 0.", "cell": [[11.531, 0.0, 0.0], [0.0, 10.872, 0.0], [0.0, 0.0, 26.0]], "symbols": ["Si", "Si", "Si", "Si", "Si", "Si", "Si", "Si", "Si", "Si", "Si", "Si", "H", "H", "H", "H", "H", "H", "H", "H", "H", "H", "H", "H", "Si", "Si", "Si", "Si", "Si", "Si", "Si", "Si", "Si", "Si", "Si", "Si", "Si", "Si", "Si", "Si", "Si", "Si", "Si", "Si", "F", "H", "H", "H", "H", "H", "H", "H", "F", "Si", "Si", "Si", "Si", "Si", "Si", "Si", "Si", "Si", "Si", "Si", "Si", "Si", "Si", "Si", "Si", "Si", "Si", "H", "H", "H", "H", "H", "Si", "Si", "Si", "Si", "H", "H", "F", "Si", "Si", "Si", "Si", "Si", "Si", "F", "H", "H", "F", "H", "H", "F"], "positions": [[9.609, 4.077, 3.214], [9.609, 9.513, 3.214], [1.922, 4.077, 3.214], [1.922, 9.513, 3.214], [5.766, 4.077, 3.214], [5.766, 9.513, 3.214], [7.687, 0.0, 3.214], [7.687, 5.436, 3.214], [0.0, 0.0, 3.214], [0.0, 5.436, 3.214], [3.844, 0.0, 3.214], [3.844, 5.436, 3.214], [9.609, 3.203, 2.0], [9.609, 8.639, 2.0], [1.922, 3.203, 2.0], [1.922, 8.639, 2.0], [5.766, 3.203, 2.0], [5.766, 8.639, 2.0], [7.687, 0.874, 2.0], [7.687, 6.31, 2.0], [0.0, 0.874, 2.0], [0.0, 6.31, 2.0], [3.844, 0.874, 2.0], [3.844, 6.31, 2.0], [0.003, 6.804, 5.108], [3.848, 6.794, 5.126], [7.685, 6.791, 5.137], [9.603, 2.716, 5.12], [1.933, 2.716, 5.131], [5.767, 2.722, 5.13], [1.929, 9.51, 7.056], [5.763, 9.525, 7.046], [9.608, 9.512, 7.034], [0.01, 5.413, 6.988], [3.843, 5.45, 7.057], [7.686, 5.442, 7.073], [3.831, 1.387, 8.978], [7.669, 1.381, 8.996], [0.0, 1.322, 8.882], [9.628, 8.1, 8.907], [5.812, 4.136, 10.869], [7.626, 6.781, 13.04], [2.16, 3.847, 11.048], [7.636, 11.035, 11.006], [-0.804, 14.704, 12.599], [8.474, 11.422, 13.963], [8.91, 10.283, 11.062], [8.207, 8.135, 12.886], [-0.021, 0.411, 10.059], [9.759, 8.91, 10.141], [2.76, 2.792, 11.918], [5.721, 3.273, 12.08], [1.233, 15.295, 14.011], [0.003, 12.24, 5.108], [3.848, 12.229, 5.127], [7.685, 12.226, 5.137], [9.603, 8.151, 5.12], [1.933, 8.151, 5.131], [5.766, 8.158, 5.13], [1.929, 14.946, 7.056], [5.763, 14.961, 7.046], [9.608, 14.947, 7.034], [0.01, 10.849, 6.988], [3.843, 10.886, 7.057], [7.686, 10.877, 7.073], [7.67, 6.817, 8.996], [1.881, 13.593, 8.988], [5.766, 13.622, 8.971], [9.628, 13.536, 8.907], [7.626, 12.216, 13.039], [7.636, 16.471, 11.006], [6.26, 12.318, 13.606], [8.475, 16.858, 13.963], [8.909, 15.718, 11.062], [8.206, 13.571, 12.886], [9.759, 14.346, 10.141], [1.881, 8.157, 8.988], [5.766, 8.185, 8.971], [3.877, 10.875, 10.874], [0.575, 15.488, 12.579], [6.261, 6.884, 13.607], [3.884, 11.698, 12.115], [0.207, 17.035, 12.506], [3.831, 6.823, 8.978], [0.0, 6.758, 8.882], [5.812, 9.571, 10.869], [2.161, 9.283, 11.047], [3.876, 16.311, 10.874], [0.578, 20.924, 12.578], [-0.801, 20.14, 12.599], [-0.02, 5.847, 10.059], [3.883, 17.134, 12.115], [0.208, 22.471, 12.504], [2.76, 8.228, 11.918], [5.721, 8.708, 12.08], [1.236, 20.732, 14.01]], "held_atoms": [0, 1, 2, 3, 4, 5, 6, 7, 8, 9, 10, 11, 12, 13, 14, 15, 16, 17, 18, 19, 20, 21, 22, 23], "kicked_atoms": [79, 44, 52, 82], "direction_of_the_kick": [0, 0, 1], "moves_of_over_0.2_Å_by_the_end_of_the_trial_at_5.905_eV": {"Si 34": [-0.08, -0.02, 0.23], "Si 36": [-0.1, 0.04, 0.2], "Si 38": [-0.05, 0.06, 0.26], "Si 40": [-0.24, -0.02, 0.17], "Si 42": [0.07, 0.09, 0.82], "F 44": [0.82, -0.42, 3.92], "H 48": [-0.23, -0.07, 0.13], "H 50": [0.12, 0.18, 0.89], "F 52": [1.32, -0.67, 2.2], "Si 59": [-0.06, -0.05, 0.36], "Si 66": [-0.03, 0.09, 0.61], "Si 70": [-0.23, -0.04, 0.07], "H 73": [-0.26, -0.1, 0.12], "Si 79": [0.55, -0.23, 3.35], "H 80": [0.03, 0.06, 0.19], "F 82": [0.83, -0.34, 4.07], "Si 83": [-0.11, -0.04, 0.27], "Si 87": [-0.08, 0.17, 0.46], "H 91": [0.26, 0.23, 0.35]}}, "run_times": ["r²SCAN relaxation in VASP (96 atoms): 853 s on 32 vCPUs (AMD EPYC).", "single point in VASP (r²SCAN), 5 runs (92 to 96 atoms): 90 to 540 s each on 32 vCPUs (AMD EPYC, Intel Xeon).", "single points of a free atom or molecule in VASP, in several spin states (r²SCAN), 2 runs (4 atoms): 64 to 77 s each on 16 vCPUs (AMD EPYC, Intel Xeon).", "a leg of a r²SCAN trajectory in VASP, 8 runs (96 atoms): 975 to 4,634 s each on 32 vCPUs (AMD EPYC, Intel Xeon).", "single points in VASP (r²SCAN, r²SCAN+rVV10, PBEsol, RPBE), 2 runs (92 to 96 atoms): 168 to 339 s each on 32 vCPUs (AMD EPYC).", "single points of a free atom or molecule in VASP, in several spin states (r²SCAN, r²SCAN+rVV10, PBEsol, RPBE) (4 atoms): 110 s on 16 vCPUs (Intel Xeon).", "r²SCAN single point in VASP, with Bader's charges by critic2 (96 atoms): 101 s on 32 vCPUs (AMD EPYC).", "single points in VASP (r²SCAN, HSE06), 2 runs (92 to 96 atoms): 1,594 to 2,343 s each on 32 vCPUs (AMD EPYC).", "single points of a free atom or molecule in VASP, in several spin states (r²SCAN, HSE06) (4 atoms): 76 s on 16 vCPUs (Intel Xeon)."]}